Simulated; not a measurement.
{"formula": "Sr2BiAlTe5", "space_group": "Cmc2_1", "property": "infrared spectrum", "method": {"name": "r²SCAN+rVV10, from the harmonic vibrations at Γ and the Born charges, with the response to a field in r²SCAN", "program": "dft", "known_error": "In our tests of r²SCAN on 200 measured infrared and Raman lines of 41 crystals, half of the frequencies were within 1.6% and nine in ten within 7%, soft ones worst, but no intensity was compared with a measurement."}, "notes": ["By symmetry, the optical modes are 9A2, seen in Raman spectra alone; and 17A1 + 8B1 + 17B2, seen in both Raman and infrared spectra.", "Only a few kinds of bond are examined in naming a mode's motion, so it may also stretch others.", "The lines are at their harmonic, transverse frequencies. Stability away from Γ wasn't calculated. Intensities are areas, averaged over directions and for a mole of the formula as it's written. A relative one has the largest as 100, and is null where symmetry forbids the line. Brackets give the direction of the field that is absorbed. Only the main shares of the kinetic energy are given.", "r²SCAN can greatly overstate the polar distortion of a salt of Pb or Bi, and the frequencies and the static permittivity may then be well off.", "The values leave out spin–orbit coupling.", "The remaining notes are on the crystal's structure and ground state.", "Without spin–orbit coupling, the gap in r²SCAN+rVV10 of a compound of Pb, Bi or Po can be far wider than the real one, as it is in PbTe and Bi₂Te₃.", "With spin–orbit coupling a gap in r²SCAN+rVV10 is usually too narrow, so it needn't be nearer the real one than the gap without."], "caution": "Some of these results are doubtful; see the notes after them.", "values": {"infrared_active_lines": 42, "strongest_line_cm-1": 65, "its_intensity_km_per_mol": 297, "total_intensity_km_per_mol": 2301, "highest_polar_longitudinal_frequency_cm-1": 354, "lines": [{"frequency_cm-1": 20, "symmetry": "A1 (∥ c)", "relative_intensity": 2, "raman_active": true, "kinetic_energy": "Te 67%, Bi 21%"}, {"frequency_cm-1": 35, "symmetry": "A1 (∥ c)", "relative_intensity": 0, "raman_active": true, "kinetic_energy": "Te 61%, Sr 32%"}, {"frequency_cm-1": 38, "symmetry": "A2", "relative_intensity": null, "raman_active": true, "kinetic_energy": "Bi 66%, Te 32%"}, {"frequency_cm-1": 39, "symmetry": "B2 (∥ b)", "relative_intensity": 1, "raman_active": true, "kinetic_energy": "Te 38%, Bi 35%, Sr 27%"}, {"frequency_cm-1": 45, "symmetry": "B2 (∥ b)", "relative_intensity": 18, "raman_active": true, "kinetic_energy": "Te 69%, Sr 24%"}, {"frequency_cm-1": 46, "symmetry": "B1 (∥ a)", "relative_intensity": 0, "raman_active": true, "kinetic_energy": "Te 57%, Bi 28%"}, {"frequency_cm-1": 50, "symmetry": "A1 (∥ c)", "relative_intensity": 22, "raman_active": true, "kinetic_energy": "Te 66%, Sr 30%"}, {"frequency_cm-1": 53, "symmetry": "A1 (∥ c)", "relative_intensity": 0, "raman_active": true, "kinetic_energy": "Te 68%, Bi 23%"}, {"frequency_cm-1": 53, "symmetry": "A2", "relative_intensity": null, "raman_active": true, "kinetic_energy": "Te 70%, Sr 27%"}, {"frequency_cm-1": 53, "symmetry": "B2 (∥ b)", "relative_intensity": 0, "raman_active": true, "kinetic_energy": "Te 50%, Sr 34%"}, {"frequency_cm-1": 55, "symmetry": "A2", "relative_intensity": null, "raman_active": true, "kinetic_energy": "Te 59%, Sr 40%"}, {"frequency_cm-1": 57, "symmetry": "B1 (∥ a)", "relative_intensity": 16, "raman_active": true, "kinetic_energy": "Te 75%"}, {"frequency_cm-1": 64, "symmetry": "A2", "relative_intensity": null, "raman_active": true, "kinetic_energy": "Te 73%"}, {"frequency_cm-1": 65, "symmetry": "B1 (∥ a)", "relative_intensity": 100, "raman_active": true, "kinetic_energy": "Te 58%, Bi 40%"}, {"frequency_cm-1": 66, "symmetry": "B2 (∥ b)", "relative_intensity": 5, "raman_active": true, "kinetic_energy": "Te 78%"}, {"frequency_cm-1": 68, "symmetry": "A1 (∥ c)", "relative_intensity": 2, "raman_active": true, "kinetic_energy": "Te 46%, Bi 31%, Sr 19%"}, {"frequency_cm-1": 70, "symmetry": "B2 (∥ b)", "relative_intensity": 12, "raman_active": true, "kinetic_energy": "Te 57%, Bi 34%"}, {"frequency_cm-1": 74, "symmetry": "A2", "relative_intensity": null, "raman_active": true, "kinetic_energy": "Te 84%"}, {"frequency_cm-1": 75, "symmetry": "B2 (∥ b)", "relative_intensity": 3, "raman_active": true, "kinetic_energy": "Te 63%, Sr 32%"}, {"frequency_cm-1": 82, "symmetry": "B1 (∥ a)", "relative_intensity": 2, "raman_active": true, "kinetic_energy": "Te 92%"}, {"frequency_cm-1": 84, "symmetry": "A1 (∥ c)", "relative_intensity": 5, "raman_active": true, "kinetic_energy": "Te 68%, Sr 26%"}, {"frequency_cm-1": 85, "symmetry": "B2 (∥ b)", "relative_intensity": 10, "raman_active": true, "kinetic_energy": "Te 81%"}, {"frequency_cm-1": 86, "symmetry": "A1 (∥ c)", "relative_intensity": 6, "raman_active": true, "kinetic_energy": "Te 51%, Sr 45%"}, {"frequency_cm-1": 90, "symmetry": "B1 (∥ a)", "relative_intensity": 4, "raman_active": true, "kinetic_energy": "Sr 81%, Te 18%"}, {"frequency_cm-1": 96, "symmetry": "A1 (∥ c)", "relative_intensity": 15, "raman_active": true, "kinetic_energy": "Te 69%, Sr 25%"}, {"frequency_cm-1": 97, "symmetry": "B2 (∥ b)", "relative_intensity": 0, "raman_active": true, "kinetic_energy": "Te 63%, Sr 34%"}, {"frequency_cm-1": 100, "symmetry": "A2", "relative_intensity": null, "raman_active": true, "kinetic_energy": "Te 75%, Sr 19%"}, {"frequency_cm-1": 102, "symmetry": "B2 (∥ b)", "relative_intensity": 14, "raman_active": true, "kinetic_energy": "Te 58%, Sr 39%"}, {"frequency_cm-1": 104, "symmetry": "A1 (∥ c)", "relative_intensity": 25, "raman_active": true, "kinetic_energy": "Te 42%, Sr 32%, Bi 25%"}, {"frequency_cm-1": 107, "symmetry": "A2", "relative_intensity": null, "raman_active": true, "kinetic_energy": "Sr 50%, Te 48%"}, {"frequency_cm-1": 108, "symmetry": "B1 (∥ a)", "relative_intensity": 3, "raman_active": true, "kinetic_energy": "Te 85%"}, {"frequency_cm-1": 110, "symmetry": "B2 (∥ b)", "relative_intensity": 41, "raman_active": true, "kinetic_energy": "Sr 49%, Te 41%"}, {"frequency_cm-1": 114, "symmetry": "A1 (∥ c)", "relative_intensity": 27, "raman_active": true, "kinetic_energy": "Sr 57%, Te 40%"}, {"frequency_cm-1": 116, "symmetry": "A2", "relative_intensity": null, "raman_active": true, "kinetic_energy": "Sr 56%, Te 44%"}, {"frequency_cm-1": 118, "symmetry": "A1 (∥ c)", "relative_intensity": 0, "raman_active": true, "kinetic_energy": "Te 61%, Sr 35%"}, {"frequency_cm-1": 119, "symmetry": "B1 (∥ a)", "relative_intensity": 86, "raman_active": true, "kinetic_energy": "Sr 60%, Te 40%"}, {"frequency_cm-1": 119, "symmetry": "B2 (∥ b)", "relative_intensity": 50, "raman_active": true, "kinetic_energy": "Te 59%, Sr 25%, Bi 16%"}, {"frequency_cm-1": 121, "symmetry": "A1 (∥ c)", "relative_intensity": 35, "raman_active": true, "kinetic_energy": "Te 62%, Bi 22%, Sr 16%"}, {"frequency_cm-1": 122, "symmetry": "A1 (∥ c)", "relative_intensity": 11, "raman_active": true, "kinetic_energy": "Te 57%, Sr 33%"}, {"frequency_cm-1": 127, "symmetry": "B2 (∥ b)", "relative_intensity": 1, "raman_active": true, "kinetic_energy": "Te 67%, Sr 21%"}, {"frequency_cm-1": 128, "symmetry": "B2 (∥ b)", "relative_intensity": 2, "raman_active": true, "kinetic_energy": "Te 74%, Sr 25%"}, {"frequency_cm-1": 129, "symmetry": "A1 (∥ c)", "relative_intensity": 0, "raman_active": true, "kinetic_energy": "Te 65%, Bi 22%"}, {"frequency_cm-1": 136, "symmetry": "A1 (∥ c)", "relative_intensity": 1, "raman_active": true, "kinetic_energy": "Te 96%"}, {"frequency_cm-1": 136, "symmetry": "B2 (∥ b)", "relative_intensity": 4, "raman_active": true, "kinetic_energy": "Te 65%, Sr 29%"}, {"frequency_cm-1": 139, "symmetry": "B2 (∥ b)", "relative_intensity": 2, "raman_active": true, "kinetic_energy": "Te 52%, Bi 31%, Sr 16%"}, {"frequency_cm-1": 249, "symmetry": "A2", "relative_intensity": null, "raman_active": true, "kinetic_energy": "Al 85%, Te 15%", "motion": "stretches Al–Te"}, {"frequency_cm-1": 252, "symmetry": "B1 (∥ a)", "relative_intensity": 99, "raman_active": true, "kinetic_energy": "Al 85%, Te 15%", "motion": "stretches Al–Te"}, {"frequency_cm-1": 287, "symmetry": "B2 (∥ b)", "relative_intensity": 86, "raman_active": true, "kinetic_energy": "Al 88%", "motion": "stretches Al–Te"}, {"frequency_cm-1": 294, "symmetry": "A1 (∥ c)", "relative_intensity": 0, "raman_active": true, "kinetic_energy": "Al 87%", "motion": "stretches Al–Te"}, {"frequency_cm-1": 347, "symmetry": "A1 (∥ c)", "relative_intensity": 54, "raman_active": true, "kinetic_energy": "Al 90%", "motion": "stretches Al–Te"}, {"frequency_cm-1": 353, "symmetry": "B2 (∥ b)", "relative_intensity": 9, "raman_active": true, "kinetic_energy": "Al 89%", "motion": "stretches Al–Te"}]}, "structure": {"cell": {"a": 4.393, "b": 19.817, "c": 13.879}, "sites": [["Sr", "4a", 0, 0.1132, 0], ["Sr", "4a", 0, 0.1248, 0.356], ["Bi", "4a", 0, 0.2058, 0.6531], ["Al", "4a", 0, 0.4417, 0.2587], ["Te", "4a", 0, 0.0371, 0.6514], ["Te", "4a", 0, 0.2856, 0.9996], ["Te", "4a", 0, 0.3151, 0.3192], ["Te", "4a", 0, 0.3555, 0.6765], ["Te", "4a", 0, 0.4943, 0.9198]], "relaxed_in": "r²SCAN+rVV10", "starting_structure": "a calculated one from the Alexandria database"}, "ground_state": {"method": "r²SCAN+rVV10", "program": "dft", "energy_above_hull_meV_per_atom": 17, "magnetic_order": "none"}, "notes_on_the_results": {"notes": ["The second strongest line, at 252 cm⁻¹, is 99% as strong as the strongest, so a small error could make them change places.", "The Born charges, as means over directions and each element's atoms, are 2.83 for Sr, 4.75 for Bi, 2.29 for Al and −2.54 for Te. A line's dipole needn't follow from the mean Born charges, since their principal values run from 3.53 to 6.32 for Bi, from 1.53 to 2.76 for Al and from −4.23 to −1.15 for Te.", "The lowest vibration at Γ, at 20 cm⁻¹, is too near zero to tell whether the crystal would distort."]}, "run_times": {"this_property": ["r²SCAN+rVV10 finite-difference Γ-point phonons with their ground state (18 atoms, 24 k-points): 2.5 min on 16 vCPUs (AMD EPYC).", "r²SCAN DFPT permittivity and Born charges with their ground state (18 atoms, 24 k-points, 162-point k-mesh for the density and further k-points of its own for the field's response): 1.9 min on 16 vCPUs (AMD EPYC).", "Together these used 71 vCPU-minutes."]}}